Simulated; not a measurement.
{"series": "Core levels of the products of the adsorption of SiH2I2 on Si(100)", "what_changes": "how the surface is ended", "about": "These values are gathered from the members' own records, and the series may have further members that aren't given here. A pair of members is compared in the methods that have both. The methods disagree on it if two put it in opposite orders, each by more than any stated margin, and it's otherwise too close to tell if one is within that margin. Signs are counted likewise. A percentage is null where the mean size is within the margin. Agreement between methods doesn't show that they're right.", "quantities": [{"quantity": "Si 2p3/2 binding energy from the clean face's vacuum level, in eV", "methods_and_checks": ["Plane-wave PAW DFT in VASP 6.6.1, as the difference of total energies with and without a core hole, corrected on a surface for the hole's periodic images. Each functional takes the same structure, which r²SCAN+rVV10 in our DFT code relaxed, mostly from a learned potential's proposal. Each element's binding energies are tied to one measured line, so the functionals' agreement on their size shows little, and it's their changes between members that test them. The runs have a frozen core, and on our test molecules r²SCAN's 2p shifts of Al, Si, P and S were on average 6 to 7% larger than all-electron PySCF's, by up to 0.6 eV, and some metals' were off by as large a share or more. A small shift whose initial- and final-state parts nearly cancel can be off by a larger one. A member with unlike atoms of an element gives the sort that its note names. Unless the quantity names an element, that atom can be of another element from one member to the next, as the one that binds comes first. Outside metals each face has its own zero, its vacuum level, so a change of binding energy between faces includes that of their potentials, and spectra wouldn't show it as it stands. Members can differ in their site and coverage, and their own records have the known errors."], "members": [{"member": "bare Si(100), with buckled dimers (p(2×2))", "note": "2p3/2 of Si in H2ISi, bonded to 2 H and I, and to Si of the surface; its own record has a doubt; its sort is unchecked against measurements. Its energy was slow to settle, probably as electrons drifted into a level that the hole pulls down, so every functional's value may include some or all of that transfer.", "r²SCAN": 106.06, "HSE06": 106.15, "PBEsol": 105.94}, {"member": "Si(100)-(2×1), with one Cl on each dimer atom", "note": "2p3/2 of Si in H2ISi, bonded to 2 H and I, and to Cl of the surface; its sort is unchecked against measurements", "r²SCAN": 107.57, "HSE06": 107.62, "PBEsol": 107.46}, {"member": "Si(100)-(2×1), with one F on each dimer atom", "note": "2p3/2 of Si in H2ISi, bonded to 2 H and I, and to F of the surface; its sort is unchecked against measurements", "r²SCAN": 107.94, "HSE06": 108.01, "PBEsol": 107.78}, {"member": "Si(100)-(2×1), with one NH₂ and one H on each dimer, and every NH₂ on the same side of the row", "note": "2p3/2 of Si in H2ISi, bonded to 2 H and I, and to N of the surface; its sort is unchecked against measurements", "r²SCAN": 106.35, "HSE06": 106.44, "PBEsol": 106.19}], "agreement": {"margin": 0.1, "all methods": {"on_each_member's_sign": {"agree": 4, "disagree": 0}, "on_each_pair's_order": {"agree": 6, "disagree": 0}}, "HSE06 against r²SCAN": {"on_each_member's_sign": {"agree": 4, "disagree": 0}, "on_each_pair's_order": {"agree": 6, "disagree": 0}, "mean_difference": 0.075, "mean_absolute_difference_as_percent_of_the_mean_size": 0.1, "mean_absolute_difference_in_changes_between_members_as_percent_of_their_mean_size": 2.0}, "PBEsol against r²SCAN": {"on_each_member's_sign": {"agree": 4, "disagree": 0}, "on_each_pair's_order": {"agree": 6, "disagree": 0}, "mean_difference": -0.137, "mean_absolute_difference_as_percent_of_the_mean_size": 0.1, "mean_absolute_difference_in_changes_between_members_as_percent_of_their_mean_size": 2.8}}}, {"quantity": "shift from free SiH2I2's Si bonded to 2 H and 2 I, in eV", "methods_and_checks": ["Plane-wave PAW DFT in VASP 6.6.1, as the difference of total energies with and without a core hole, corrected on a surface for the hole's periodic images. Each functional takes the same structure, which r²SCAN+rVV10 in our DFT code relaxed, mostly from a learned potential's proposal. Each element's binding energies are tied to one measured line, so the functionals' agreement on their size shows little, and it's their changes between members that test them. The runs have a frozen core, and on our test molecules r²SCAN's 2p shifts of Al, Si, P and S were on average 6 to 7% larger than all-electron PySCF's, by up to 0.6 eV, and some metals' were off by as large a share or more. A small shift whose initial- and final-state parts nearly cancel can be off by a larger one. A member with unlike atoms of an element gives the sort that its note names. Unless the quantity names an element, that atom can be of another element from one member to the next, as the one that binds comes first. Outside metals each face has its own zero, its vacuum level, so a change of binding energy between faces includes that of their potentials, and spectra wouldn't show it as it stands. Members can differ in their site and coverage, and their own records have the known errors."], "members": [{"member": "bare Si(100), with buckled dimers (p(2×2))", "note": "2p3/2 of Si in H2ISi, bonded to 2 H and I, and to Si of the surface; counted from free SiH2I2's Si bonded to 2 H and 2 I; its own record has a doubt; its sort is unchecked against measurements. Its energy was slow to settle, probably as electrons drifted into a level that the hole pulls down, so every functional's value may include some or all of that transfer.", "r²SCAN": -1.96, "HSE06": -1.93, "PBEsol": -2.03}, {"member": "Si(100)-(2×1), with one Cl on each dimer atom", "note": "2p3/2 of Si in H2ISi, bonded to 2 H and I, and to Cl of the surface; counted from free SiH2I2's Si bonded to 2 H and 2 I; its sort is unchecked against measurements", "r²SCAN": -0.45, "HSE06": -0.45, "PBEsol": -0.51}, {"member": "Si(100)-(2×1), with one F on each dimer atom", "note": "2p3/2 of Si in H2ISi, bonded to 2 H and I, and to F of the surface; counted from free SiH2I2's Si bonded to 2 H and 2 I; its sort is unchecked against measurements", "r²SCAN": -0.09, "HSE06": -0.06, "PBEsol": -0.18}, {"member": "Si(100)-(2×1), with one NH₂ and one H on each dimer, and every NH₂ on the same side of the row", "note": "2p3/2 of Si in H2ISi, bonded to 2 H and I, and to N of the surface; counted from free SiH2I2's Si bonded to 2 H and 2 I; its sort is unchecked against measurements", "r²SCAN": -1.68, "HSE06": -1.64, "PBEsol": -1.78}], "agreement": {"margin": 0.1, "all methods": {"on_each_member's_sign": {"agree": 3, "disagree": 0, "too_close_to_tell": 1}, "on_each_pair's_order": {"agree": 6, "disagree": 0}}, "HSE06 against r²SCAN": {"on_each_member's_sign": {"agree": 3, "disagree": 0, "too_close_to_tell": 1}, "on_each_pair's_order": {"agree": 6, "disagree": 0}, "mean_difference": 0.025, "mean_absolute_difference_as_percent_of_the_mean_size": 2.4, "mean_absolute_difference_in_changes_between_members_as_percent_of_their_mean_size": 1.8}, "PBEsol against r²SCAN": {"on_each_member's_sign": {"agree": 3, "disagree": 0, "too_close_to_tell": 1}, "on_each_pair's_order": {"agree": 6, "disagree": 0}, "mean_difference": -0.08, "mean_absolute_difference_as_percent_of_the_mean_size": 7.7, "mean_absolute_difference_in_changes_between_members_as_percent_of_their_mean_size": 2.0}}}, {"quantity": "I 3d5/2 binding energy from the clean face's vacuum level, in eV", "methods_and_checks": ["Plane-wave PAW DFT in VASP 6.6.1, as the difference of total energies with and without a core hole, corrected on a surface for the hole's periodic images. Each functional takes the same structure, which r²SCAN+rVV10 in our DFT code relaxed, mostly from a learned potential's proposal. Each element's binding energies are tied to one measured line, so the functionals' agreement on their size shows little, and it's their changes between members that test them. The runs have a frozen core, and on our test molecules r²SCAN's 2p shifts of Al, Si, P and S were on average 6 to 7% larger than all-electron PySCF's, by up to 0.6 eV, and some metals' were off by as large a share or more. A small shift whose initial- and final-state parts nearly cancel can be off by a larger one. A member with unlike atoms of an element gives the sort that its note names. Unless the quantity names an element, that atom can be of another element from one member to the next, as the one that binds comes first. Outside metals each face has its own zero, its vacuum level, so a change of binding energy between faces includes that of their potentials, and spectra wouldn't show it as it stands. Members can differ in their site and coverage, and their own records have the known errors."], "members": [{"member": "bare Si(100), with buckled dimers (p(2×2))", "note": "3d5/2 of I in H2ISi, bonded to Si, and to Si of the surface; its sort is unchecked against measurements", "r²SCAN": 625.83, "HSE06": 625.81, "PBEsol": 625.7}, {"member": "Si(100)-(2×1), with one Cl on each dimer atom", "note": "3d5/2 of I, bonded to Si of the surface; its sort is unchecked against measurements", "r²SCAN": 625.0, "HSE06": 625.02, "PBEsol": 624.95}, {"member": "Si(100)-(2×1), with one F on each dimer atom", "note": "3d5/2 of I, bonded to Si of the surface; its sort is unchecked against measurements", "r²SCAN": 625.74, "HSE06": 625.79, "PBEsol": 625.7}, {"member": "Si(100)-(2×1), with one NH₂ and one H on each dimer, and every NH₂ on the same side of the row", "note": "3d5/2 of I in H2ISi, bonded to Si; its sort is unchecked against measurements", "r²SCAN": 624.88, "HSE06": 624.91, "PBEsol": 624.83}], "agreement": {"margin": 0.1, "all methods": {"on_each_member's_sign": {"agree": 4, "disagree": 0}, "on_each_pair's_order": {"agree": 5, "disagree": 0, "too_close_to_tell": 1}}, "HSE06 against r²SCAN": {"on_each_member's_sign": {"agree": 4, "disagree": 0}, "on_each_pair's_order": {"agree": 5, "disagree": 0, "too_close_to_tell": 1}, "mean_difference": 0.02, "mean_absolute_difference_as_percent_of_the_mean_size": 0.0, "mean_absolute_difference_in_changes_between_members_as_percent_of_their_mean_size": 6.1}, "PBEsol against r²SCAN": {"on_each_member's_sign": {"agree": 4, "disagree": 0}, "on_each_pair's_order": {"agree": 5, "disagree": 0, "too_close_to_tell": 1}, "mean_difference": -0.0675, "mean_absolute_difference_as_percent_of_the_mean_size": 0.0, "mean_absolute_difference_in_changes_between_members_as_percent_of_their_mean_size": 7.5}}}, {"quantity": "shift from free SiH2I2's I bonded to Si, in eV", "methods_and_checks": ["Plane-wave PAW DFT in VASP 6.6.1, as the difference of total energies with and without a core hole, corrected on a surface for the hole's periodic images. Each functional takes the same structure, which r²SCAN+rVV10 in our DFT code relaxed, mostly from a learned potential's proposal. Each element's binding energies are tied to one measured line, so the functionals' agreement on their size shows little, and it's their changes between members that test them. The runs have a frozen core, and on our test molecules r²SCAN's 2p shifts of Al, Si, P and S were on average 6 to 7% larger than all-electron PySCF's, by up to 0.6 eV, and some metals' were off by as large a share or more. A small shift whose initial- and final-state parts nearly cancel can be off by a larger one. A member with unlike atoms of an element gives the sort that its note names. Unless the quantity names an element, that atom can be of another element from one member to the next, as the one that binds comes first. Outside metals each face has its own zero, its vacuum level, so a change of binding energy between faces includes that of their potentials, and spectra wouldn't show it as it stands. Members can differ in their site and coverage, and their own records have the known errors."], "members": [{"member": "bare Si(100), with buckled dimers (p(2×2))", "note": "3d5/2 of I in H2ISi, bonded to Si, and to Si of the surface; counted from free SiH2I2's I bonded to Si; its sort is unchecked against measurements", "r²SCAN": -0.81, "HSE06": -0.84, "PBEsol": -0.95}, {"member": "Si(100)-(2×1), with one Cl on each dimer atom", "note": "3d5/2 of I, bonded to Si of the surface; counted from free SiH2I2's I bonded to Si; its sort is unchecked against measurements", "r²SCAN": -1.64, "HSE06": -1.62, "PBEsol": -1.7}, {"member": "Si(100)-(2×1), with one F on each dimer atom", "note": "3d5/2 of I, bonded to Si of the surface; counted from free SiH2I2's I bonded to Si; its sort is unchecked against measurements", "r²SCAN": -0.9, "HSE06": -0.86, "PBEsol": -0.95}, {"member": "Si(100)-(2×1), with one NH₂ and one H on each dimer, and every NH₂ on the same side of the row", "note": "3d5/2 of I in H2ISi, bonded to Si; counted from free SiH2I2's I bonded to Si; its sort is unchecked against measurements", "r²SCAN": -1.76, "HSE06": -1.73, "PBEsol": -1.82}], "agreement": {"margin": 0.1, "all methods": {"on_each_member's_sign": {"agree": 4, "disagree": 0}, "on_each_pair's_order": {"agree": 5, "disagree": 0, "too_close_to_tell": 1}}, "HSE06 against r²SCAN": {"on_each_member's_sign": {"agree": 4, "disagree": 0}, "on_each_pair's_order": {"agree": 5, "disagree": 0, "too_close_to_tell": 1}, "mean_difference": 0.015, "mean_absolute_difference_as_percent_of_the_mean_size": 2.3, "mean_absolute_difference_in_changes_between_members_as_percent_of_their_mean_size": 6.1}, "PBEsol against r²SCAN": {"on_each_member's_sign": {"agree": 4, "disagree": 0}, "on_each_pair's_order": {"agree": 5, "disagree": 0, "too_close_to_tell": 1}, "mean_difference": -0.0775, "mean_absolute_difference_as_percent_of_the_mean_size": 6.1, "mean_absolute_difference_in_changes_between_members_as_percent_of_their_mean_size": 7.5}}}, {"quantity": "shift from the substrate's own line, of a surface atom that the species has changed, in eV", "methods_and_checks": ["Plane-wave PAW DFT in VASP 6.6.1, as the difference of total energies with and without a core hole, corrected on a surface for the hole's periodic images. Each functional takes the same structure, which r²SCAN+rVV10 in our DFT code relaxed, mostly from a learned potential's proposal. Each element's binding energies are tied to one measured line, so the functionals' agreement on their size shows little, and it's their changes between members that test them. The runs have a frozen core, and on our test molecules r²SCAN's 2p shifts of Al, Si, P and S were on average 6 to 7% larger than all-electron PySCF's, by up to 0.6 eV, and some metals' were off by as large a share or more. A small shift whose initial- and final-state parts nearly cancel can be off by a larger one. A member with unlike atoms of an element gives the sort that its note names. Unless the quantity names an element, that atom can be of another element from one member to the next, as the one that binds comes first. Outside metals each face has its own zero, its vacuum level, so a change of binding energy between faces includes that of their potentials, and spectra wouldn't show it as it stands. Members can differ in their site and coverage, and their own records have the known errors."], "members": [{"member": "bare Si(100), with buckled dimers (p(2×2))", "note": "2p3/2 of surface Si bonded to 3 Si, and to Si of the species; its sort is unchecked against measurements", "r²SCAN": 0.39, "HSE06": 0.42, "PBEsol": 0.36}, {"member": "Si(100)-(2×1), with one Cl on each dimer atom", "note": "2p3/2 of surface Si bonded to 3 Si, and to I of the species; its sort is unchecked against measurements", "r²SCAN": 0.61, "HSE06": 0.62, "PBEsol": 0.54}, {"member": "Si(100)-(2×1), with one F on each dimer atom", "note": "2p3/2 of surface Si bonded to 3 Si, and to I of the species; its sort is unchecked against measurements", "r²SCAN": 0.63, "HSE06": 0.63, "PBEsol": 0.58}], "agreement": {"margin": 0.1, "all methods": {"on_each_member's_sign": {"agree": 3, "disagree": 0}, "on_each_pair's_order": {"agree": 2, "disagree": 0, "too_close_to_tell": 1}}, "HSE06 against r²SCAN": {"on_each_member's_sign": {"agree": 3, "disagree": 0}, "on_each_pair's_order": {"agree": 2, "disagree": 0, "too_close_to_tell": 1}, "mean_difference": 0.0133, "mean_absolute_difference_as_percent_of_the_mean_size": 2.5, "mean_absolute_difference_in_changes_between_members_as_percent_of_their_mean_size": 12.5}, "PBEsol against r²SCAN": {"on_each_member's_sign": {"agree": 3, "disagree": 0}, "on_each_pair's_order": {"agree": 2, "disagree": 0, "too_close_to_tell": 1}, "mean_difference": -0.05, "mean_absolute_difference_as_percent_of_the_mean_size": 9.2, "mean_absolute_difference_in_changes_between_members_as_percent_of_their_mean_size": 16.7}}}]}